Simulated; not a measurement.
{"formula": "La6PSe2S3", "space_group": "C2/m", "property": "Bader charges", "method": {"name": "r²SCAN+rVV10, with Bader's analysis of the density", "program": "our DFT code", "known_error": "In our tests on over 100 crystals, our DFT code's and VASP's mean charges of an element differed by 0.01 e in the median, and by about 0.3 e at most, in perchlorates, where our DFT code's match a calculation with all the electrons."}, "notes": ["A Bader charge is not an oxidation state: in a salt it's usually smaller, and in an alloy it also counts how the atoms share the space.", "Our own script averages the atoms' charges, and gives any maximum of the density on a bond between two like atoms of a non-metal or metalloid to those atoms.", "Electrons between the atoms, as in an electride, count as an atom's unless the density has a maximum there."], "structure": {"cell": {"a": 18.384, "b": 4.219, "c": 8.442, "beta": 103.16}, "sites": [["La", "4i", 0.1623, 0, 0.5922], ["La", "4i", 0.1649, 0, 0.0733], ["La", "4i", 0.4972, 0, 0.2454], ["P", "2a", 0, 0, 0], ["Se", "4i", 0.3323, 0, 0.6645], ["S", "2c", 0, 0, 0.5], ["S", "4i", 0.3323, 0, 0.1662]], "relaxed_in": "r²SCAN+rVV10", "starting_structure": "a calculated one from the Alexandria database"}, "values": {"mean_charges_e": {"La": 1.59, "P": -1.88, "Se": -1.47, "S": -1.57}, "mean_basin_volumes_Å3": {"La": 22.8, "P": 31.8, "Se": 32.3, "S": 28.5}}, "ground_state": {"method": "r²SCAN+rVV10", "program": "our DFT code", "energy_above_hull_meV_per_atom": 10, "magnetic_order": "none"}, "run_times": {"this_property": ["Our DFT code, r²SCAN+rVV10 single point with Bader charges (12 atoms, 288 k-points): 23 s on 16 vCPUs (AMD EPYC)."]}}